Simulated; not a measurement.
{"formula": "Sr4Sn2N", "space_group": "I4_1/amd", "property": "Mössbauer parameters", "of": {"nucleus": "119Sn"}, "method": {"name": "r²SCAN", "program": "dft", "known_error": "In our tests its isomer shifts missed 27 measured ones by 0.12 mm/s on average, and its splittings were typically a quarter off, and too large for tin(II)."}, "notes": ["The parameters are for atoms at rest. Velocities are for the γ ray of 23.87 keV. The splitting has the sign of eQVzz, for the excited level's tabulated quadrupole moment Q of −132 mb (Stone, IAEA, INDC(NDS)-0833, 2021).", "The hyperfine field rests on the calculated magnetic order, leaves out its orbital and dipolar parts, and isn't given as a value. At Sb in Pd₂MnSb it was 15% too large (Phys. Rev. C 13, OSTI 7362589).", "The isomer shift is against CaSnO₃ or SnO₂, from the density at the nucleus by a straight line that is fitted to the measured shifts of 27 sites. How well it ranks similar crystals hasn't been tested.", "Spin–orbit coupling is left out, which can move the gradients at and beside Sn. In our tests it moved some heavy elements' by next to nothing, and Bi's in Bi₂Se₃ by over half.", "The gradients are those of the magnetic state, whose order, uneven filling of the orbitals or slight distortion can give a site a gradient or an asymmetry that the structure's symmetry forbids."], "caution": "The crystal's structure or ground state is in some doubt; see the notes after the results.", "structure": {"origin_choice": 2, "cell": {"a": 5.228, "c": 30.198}, "sites": [["Sr", "8e", 0, 0.25, 0.1238], ["Sr", "8e", 0, 0.25, 0.7916], ["Sn", "8e", 0, 0.25, 0.2878], ["N", "4a", 0, 0.75, 0.125]], "relaxed_in": "r²SCAN", "starting_structure": "a calculated one, made by putting other elements into a structure from the Materials Project or the Crystallography Open Database and relaxing it with the learned potential PET-OMat"}, "values": {"sites": {"Sn": {"isomer_shift_mm_per_s": 2.11, "quadrupole_splitting_mm_per_s": 2.09, "Vzz_1e21_V_per_m2": -25.3, "asymmetry": 0.03, "Vzz_axis": "at right angles to c", "contact_hyperfine_field_T": null}}}, "ground_state": {"method": "r²SCAN", "program": "dft", "energy_above_hull_meV_per_atom": 81, "magnetic_order": "ferromagnetic", "kind_of_order_is_decided_in_this_method": false}, "notes_on_the_results": {"notes": ["At Sn the calculation gives a contact hyperfine field of +9.8 T, counted as positive along the crystal's net spin moment.", "By Löwdin's projections, Sn's valence shell holds 1.39 s and 2.91 p electrons, of which the p orbital along the axis of Vzz holds 1.19 electrons, and the two across it 0.86 each on average. These counts move charge from anions to cations, so they compare only between sites with like neighbours, and to about 0.03 electron. In our tests such counts followed large changes of a gradient, but not always those of about 10%. In a few test crystals an s electron was worth about +3.6 mm/s of shift, and a p electron −0.4.", "The remaining notes are on the crystal's structure and ground state.", "The magnetic order is undecided, since a rougher run with opposed spins, which are slight within the atomic spheres, ended near or below parallel spins and wasn't followed up. DFT often gives a metal weak moments that the real one lacks, so this one's may not be real."]}, "run_times": {"this_property": ["r²SCAN single point with electric field gradients, 2 runs (14 atoms, spin-polarised): 40 s (256 k-points) and 53 s (576 k-points) on 16 vCPUs (AMD EPYC).", "r²SCAN single point (14 atoms, 256 k-points, spin-polarised): 48 s on 16 vCPUs (AMD EPYC).", "Together these used 38 vCPU-minutes."]}}